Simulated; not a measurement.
{"formula": "Ba2Bi2O2Se3", "space_group": "C2/m", "property": "Seebeck coefficient against doping and temperature", "of": {"carriers": "electrons"}, "method": {"name": "Boltzmann equation at a constant relaxation time, on r²SCAN's bands with spin–orbit coupling and without rVV10", "program": "The DFT code and BoltzTraP2 26.3.1", "known_error": "In our only tests with gaps over 1 eV in r²SCAN, on three oxides and TiCoSb, whose gaps reach 2.2 eV, it fell short of all 14 measured coefficients, typically by a third. Our checks add no k-points between the lines that a note describes, so a value can occasionally be off by several times what they show, above all where many bands cross near an edge, as in a supercell."}, "notes": ["Each mass is that of one parabolic band with as many electrons and the same conductivity or Seebeck coefficient. Those are of the electrons alone, and count the undoped crystal's own among them.", "While one sign of carrier conducts, the coefficient depends on how the relaxation time changes with energy, and not on its length. The second set of values has scattering in proportion to the density of states, which in doped crystals missed measurements by more, nearly always falling short, and sometimes had the wrong sign.", "The highest power factor is sought among the dopings of 10¹⁷ to 10²¹ per cm³ that give the coefficient the carriers' own sign, and leave the Fermi level within 0.5 eV of the gap.", "Doping only moves the Fermi level in the static crystal's bands, which is crude at 10²¹ per cm³. Phonon drag and polarons are left out, and whether the crystal can be so doped or so heated isn't calculated.", "The remaining notes are on the crystal's structure and ground state.", "Without spin–orbit coupling, the gap in r²SCAN+rVV10 of a compound of Pb, Bi or Po can be far wider than the real one, as it is in PbTe and Bi₂Te₃.", "With spin–orbit coupling a gap in r²SCAN+rVV10 is usually too narrow, so it needn't be nearer the real one than the gap without."], "caution": "Some of these results are doubtful; see the notes after them.", "structure": {"cell": {"a": 13.905, "b": 4.18, "c": 9.781, "beta": 123.6}, "sites": [["Ba", "4i", 0.0989, 0, 0.3963], ["Bi", "4i", 0.3135, 0, 0.8668], ["O", "4i", 0.3138, 0, 0.6543], ["Se", "2a", 0, 0, 0], ["Se", "4i", 0.3611, 0, 0.2709]], "relaxed_in": "r²SCAN+rVV10", "starting_structure": "a measured one from the Crystallography Open Database"}, "values": {"net_doping_per_cm3": [1e+18, 1e+19, 1e+20, 1e+21], "seebeck_coefficient_microvolt_per_K": {"300 K": [-572, -373, -180, -23], "600 K": [-635, -437, -239, -47], "900 K": [-645, -466, -268, -68]}, "seebeck_coefficient_with_scattering_by_density_of_states_microvolt_per_K": {"300 K": [-552, -353, -158, -42], "600 K": [-630, -432, -238, -66], "900 K": [-644, -472, -276, -78]}, "seebeck_coefficient_by_axis_microvolt_per_K": {"best conducting": {"300 K": [-574, -376, -182, -24], "600 K": [-638, -440, -242, -47], "900 K": [-658, -468, -270, -67]}, "second": {"300 K": [-539, -340, -138, 79], "600 K": [-573, -374, -170, 48], "900 K": [-362, -400, -203, -141]}, "third": {"300 K": [-547, -348, -149, 71], "600 K": [-584, -385, -183, -10], "900 K": [-174, -424, -234, -71]}}, "conductivity_over_relaxation_time_1e18_per_ohm_m_s": {"300 K": [0.049, 0.49, 4.8, 35], "600 K": [0.043, 0.43, 4.2, 33], "900 K": [0.04, 0.39, 3.9, 31]}, "conductivity_over_relaxation_time_by_axis_1e18_per_ohm_m_s": {"best conducting": {"300 K": [0.14, 1.4, 14, 100], "600 K": [0.12, 1.2, 12, 98], "900 K": [0.12, 1.1, 11, 92]}, "second": {"300 K": [0.0079, 0.078, 0.69, 0.63], "600 K": [0.0047, 0.047, 0.41, 0.71], "900 K": [0.0037, 0.031, 0.28, 0.98]}, "third": {"300 K": [0.0015, 0.015, 0.14, 0.17], "600 K": [0.00099, 0.0098, 0.088, 0.21], "900 K": [0.001, 0.0071, 0.065, 0.29]}}, "undoped_seebeck_coefficient_microvolt_per_K": {"600 K": 33, "900 K": 19}, "undoped_seebeck_coefficient_with_scattering_by_density_of_states_microvolt_per_K": {"600 K": 431, "900 K": 119}, "undoped_seebeck_coefficient_by_axis_microvolt_per_K": {"best conducting": {"600 K": -507, "900 K": -351}, "second": {"600 K": 1068, "900 K": 791}, "third": {"600 K": 941, "900 K": 714}}, "undoped_conductivity_over_relaxation_time_1e18_per_ohm_m_s": {"600 K": 0.0001, "900 K": 0.0084}, "undoped_conductivity_over_relaxation_time_by_axis_1e18_per_ohm_m_s": {"best conducting": {"600 K": 0.0002, "900 K": 0.017}, "second": {"600 K": 8.4e-05, "900 K": 0.0065}, "third": {"600 K": 2.3e-05, "900 K": 0.0017}}, "undoped_carriers_of_each_sign_per_cm3": {"600 K": 1100000000000000.0, "900 K": 1e+17}, "fermi_level_above_the_conduction_band_bottom_eV": {"300 K": [-0.12, -0.06, 0.01, 0.19], "600 K": [-0.28, -0.16, -0.03, 0.2], "900 K": [-0.45, -0.28, -0.09, 0.2]}, "conductivity_mass_in_electron_masses": {"300 K": [0.57, 0.57, 0.59, 0.81], "600 K": [0.65, 0.65, 0.67, 0.85], "900 K": [0.72, 0.72, 0.73, 0.9]}, "seebeck_mass_in_electron_masses": {"300 K": [1.8, 1.8, 1.7, 0.76], "600 K": [1.5, 1.5, 1.4, 0.78], "900 K": [1.3, 1.3, 1.2, 0.77]}, "highest_power_factor_over_relaxation_time_1e10_W_per_m_K2_s": {"300 K": 15, "600 K": 27, "900 K": 33}, "doping_at_that_power_factor_per_cm3": {"300 K": 1e+20, "600 K": 2e+20, "900 K": 3e+20}, "seebeck_coefficient_at_that_power_factor_microvolt_per_K": {"300 K": -164, "600 K": -178, "900 K": -185}, "gap_of_these_bands_eV": 1.19}, "ground_state": {"method": "r²SCAN+rVV10", "program": "dft", "energy_above_hull_meV_per_atom": 0, "magnetic_order": "none"}, "notes_on_the_results": {"notes": ["The undoped crystal's own electrons and holes change the coefficient by 10 μV/K or more up to 10¹⁸ per cm³ at 900 K, and the second set's often at heavier doping and lower temperature too. Those values hang on the gap, and on giving electrons and holes the same relaxation time. r²SCAN usually makes a gap too narrow. HSE06 gives these bands a gap of 1.42 eV.", "The bands have a gap of 1.19 eV, against a gap of 1.64 eV without spin–orbit coupling.", "Within 0.3 eV of their bottom, the conduction bands have minima at the zone-boundary point k = (1, 0, −0.5) (one valley). Here k is in the reciprocal axes of the conventional cell. Valleys with a barrier of under 15 meV between them count as one. Where two bands cross, the interpolation can make the crossing look like a valley.", "The sums count the calculated bands' states within 1.2 eV of the band edges, with BoltzTraP2's limit on the Fermi function's argument (fd._FD_XMAX) set to 60. For the second set, our script finds the mean squared velocity at each energy in bins of 0.005 meV, on up to eight randomly shifted k-meshes.", "BoltzTraP2 interpolated the bands from 1,049 k-points that symmetry leaves distinct, and misses further points near the edges by about 1 meV. The crystal's lattice planes lie up to 8.1 Å apart, so each k-point near a band edge was put on a line of 12 across the zone, at right angles to those planes. As a check, the sums were repeated with lines of half as many, and with a Fourier series that is smoother from one line to the next, each time with other random shifts. That changes the given tables of Seebeck coefficients and conductivities by 3% or less, with a coefficient's size taken as at least 86 μV/K and at most 500.", "The undoped values hang on the gap, and the coefficient above all on the assumption that electrons and holes have the same relaxation time. At 600 K they hold only for a perfect crystal, since a real one's defects can outnumber so few carriers. At 300 K so few carriers cross the gap that they aren't given.", "The values without an axis are for grains of all orientations side by side. In so low a symmetry the axes are the conductivity's principal ones, which are found anew at each doping and temperature. It can conduct under 5% as well along the second and along the third as it does at best, so the coefficient there is of little use, and a few carriers of the other sign can set it.", "The remaining notes are on the crystal's structure and ground state.", "The crystal's relaxation began in space group P2_1/c with 18 atoms in the primitive cell, and ended within 0.03 Å of the higher symmetry of space group C2/m."]}, "run_times": {"this_property": ["r²SCAN single point, 2 runs (9 atoms): 18 s (48 k-points) and 18 s (180 k-points) on 4 vCPUs.", "r²SCAN single point with band energies, 2 runs (9 atoms, 48 k-points): 11 s (bands at 20 k-points) and 25 s (bands at 90 k-points) on 4 vCPUs (AMD EPYC).", "r²SCAN+SOC single point with band energies, 3 runs (9 atoms, 48 k-points): from 16 s (bands at 55 k-points) to 50 s (bands at 257 k-points) on 16 vCPUs (AMD EPYC), summing to 1.7 min.", "r²SCAN+SOC single point with band energies, 3 runs (9 atoms, 48 k-points, bands at 202 k-points): 73 to 87 s each on 16 vCPUs (Intel Xeon), summing to 4.1 min.", "BoltzTraP2, band interpolation and Boltzmann transport, 3 runs (9 atoms, 6 bands): from 11 s (1,049 irreducible k-points) to 13 s (814 irreducible k-points) on 4 vCPUs (AMD EPYC), summing to 36 s.", "BoltzTraP2, band interpolation and search for valleys (9 atoms, 6 bands, 449 irreducible k-points): 4 s on 4 vCPUs (AMD EPYC).", "Together these used 1.7 vCPU-hours."]}}